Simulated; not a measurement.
{"formula": "CuPdPt2O6", "space_group": "Cmmm", "property": "magnetic ground state among collinear orders", "method": {"name": "r²SCAN", "program": "dft", "known_error": "On oxides and halides that come out as metals without a U in our tests, it told rightly whether a magnet has a net moment or is an antiferromagnet in 25 of 44, and gave moments to 32 of 38 that have no magnetic order. Its competing phases and elements may have used any of our builds. Put on one zero, their energies agreed within 0.13 meV per atom in nine of ten, but about one magnetic run in fifty ended in another state."}, "notes": ["The moments are spins alone, and a site's is that within a sphere whose radius is about 0.4 of its atom's shortest bond.", "The values with spin–orbit coupling rest on a further run, with no atom moved and the spins started along c. All the others leave it out.", "r²SCAN binds monovalent Cu in oxides too weakly against divalent Cu and the metal, by about 0.1 eV for each Cu atom in our test against measurement. So it makes Cu₂O unstable against CuO and Cu, though the real one is stable.", "Without a U, r²SCAN can turn an insulating oxide or halide with moments into a metal.", "r²SCAN can give a metal moments that are too large, or that the real one lacks, and can choose the wrong order."], "caution": "Some of these results are doubtful; see the notes after them.", "structure": {"cell": {"a": 7.115, "b": 9.955, "c": 3.135}, "sites": [["Cu", "2a", 0, 0, 0], ["Pd", "2b", 0.5, 0, 0], ["Pt", "4f", 0.25, 0.25, 0.5], ["O", "4j", 0, 0.1451, 0.5], ["O", "8p", 0.2075, 0.371, 0]], "relaxed_in": "r²SCAN", "starting_structure": "a calculated one from the Open Quantum Materials Database"}, "values": {"magnetic_order": "antiferromagnetic", "kind_of_order_is_decided_in_this_method": true, "net_moment_μB_per_formula_unit": 0.0, "site_moments_μB": {"Cu": [0.62, -0.62]}, "with_spin_orbit": {"sizes_of_spin_moments_μB": {"Cu": 0.62}}, "without_it_on_the_same_k_points": {"sizes_of_spin_moments_μB": {"Cu": 0.62}}, "list_of_orders": [{"order": "the ground state's order (spins opposed in all of the Cu–Cu pairs at 3.13 Å and all at 6.13 Å)", "energy_meV_per_magnetic_atom": -5.3}, {"order": "spins opposed in half of the Cu–Cu pairs at 3.13 Å and none at 6.13 Å", "energy_meV_per_magnetic_atom": -4.0}, {"order": "spins opposed in all of the Cu–Cu pairs at 3.13 Å and none at 6.13 Å", "energy_meV_per_magnetic_atom": -2.6}, {"order": "spins opposed in half of the Cu–Cu pairs at 3.13 Å and all at 6.13 Å", "energy_meV_per_magnetic_atom": -0.3}, {"order": "parallel spins", "energy_meV_per_magnetic_atom": 0}]}, "ground_state": {"method": "r²SCAN", "program": "dft", "energy_above_hull_meV_per_atom": 4}, "notes_on_the_results": {"notes": ["By their coarse meshes of k-points, the list's energies can be several meV off.", "In a separate calculation of its elastic constants at 0 K, a strain lowered the structure's energy, so it came out mechanically unstable. These values are for it undistorted.", "Spins are opposed in all of the Cu–Cu pairs at 3.14 Å.", "This is the lowest state found from 13 collinear starts. The list's distances and energies, per Cu, are from rougher runs with fewer k-points, on the structure relaxed from parallel spins. With the two compared states relaxed and with the full k-points, this state lies 5.9 meV per Cu below parallel spins. The list leaves out further states, from +3.0 up."]}}